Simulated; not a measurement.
{"formula": "K3Hg2PtO6", "space_group": "C2/m", "property": "relaxed structure and formation energy", "method": {"name": "r²SCAN", "program": "dft", "known_error": "On oxides and halides in our tests, it missed measured formation enthalpies by 0.07 eV per atom and volumes by 1% on average. Its competing phases and elements may have used any of our builds. Put on one zero, their energies agreed within 0.13 meV per atom in nine of ten, but about one magnetic run in fifty ended in another state."}, "notes": ["A learned potential took the relaxation's first steps, and DFT finished it. No distortion of lower symmetry was looked for, except any that an order of spins or orbitals brings, so the crystal may be unstable against one.", "The values with spin–orbit coupling rest on a further run, with no atom moved and the spins started along c. All the others leave it out.", "The hull is built from a list of measured and predicted phases of these elements, in the same method. Most of those were relaxed by a learned potential and then loosely by DFT, which in a few left the potential's cell as it was.", "In our tests the cohesive energies of 22 transition metals missed by 0.4 eV per atom on average, and a compound carries its elements' errors in proportion.", "The states at the Fermi level are averaged over about 0.1 eV.", "A label such as K1 counts that element's sites, in the structure's order.", "The formation energy is relative to bcc K, solid Hg, fcc Pt and O₂ molecules.", "Our list of phases has no other structure of this formula, so none was compared.", "Without a U, r²SCAN can turn an insulating oxide or halide with moments into a metal.", "r²SCAN can give a metal moments that are too large, or that the real one lacks, and can choose the wrong order."], "caution": "Some of these results are doubtful; see the notes after them.", "structure": {"cell": {"a": 5.939, "b": 10.406, "c": 6.114, "beta": 107.78}, "sites": [["K", "2a", 0, 0, 0], ["K", "4g", 0, 0.3235, 0], ["Hg", "4h", 0, 0.1626, 0.5], ["Pt", "2d", 0, 0.5, 0.5], ["O", "4i", 0.2887, 0, 0.7002], ["O", "8j", 0.2071, 0.3606, 0.6808]], "relaxed_in": "r²SCAN", "before_relaxation": {"source": "a guess, made by putting other elements into a known structure and scaling its cell", "space_group": "C2/m", "cell": {"a": 5.996, "b": 10.369, "c": 6.377, "beta": 108.42}, "sites": [["K", "2a", 0, 0, 0], ["K", "4g", 0, 0.3286, 0], ["Hg", "4h", 0, 0.1662, 0.5], ["Pt", "2d", 0, 0.5, 0.5], ["O", "4i", 0.2723, 0, 0.6861], ["O", "8j", 0.2078, 0.3542, 0.6847]]}}, "values": {"formation_energy_eV_per_atom": -0.944, "energy_above_hull_meV_per_atom": 45, "cohesive_energy_eV_per_atom": 3.13, "band_gap_eV": 0.0, "states_at_fermi_level_per_eV_per_atom": 0.38, "unenhanced_sommerfeld_coefficient_mJ_per_K2_per_mol_of_atoms": 0.89, "density_g_per_cm3": 7.47, "volume_Å3_per_atom": 14.99, "magnetic_order": "ferromagnetic", "kind_of_order_is_decided_in_this_method": false, "net_moment_μB_per_formula_unit": 1.0, "formation_energy_with_spin_orbit_eV_per_atom": -0.951, "band_gap_with_spin_orbit_eV": 0.0, "states_at_fermi_level_with_spin_orbit_per_eV_per_atom": 0.49, "dimensions_of_bonding": 3, "is_polar": false, "nearest_neighbours_Å": {"Pt–O": 2.0, "Hg–O": 2.34, "K–O": 2.62}, "neighbours": {"K1": "6 O (4 at 2.62 and 2 at 2.87 Å) [KO₆ octahedron, angles 67 to 113°]", "K2": "6 O (4 at 2.63 and 2 at 2.90 Å) [KO₆ octahedron, uneven bonds, angles 67 to 106°]", "Hg": "6 O (2 at 2.34, 2 at 2.45 and 2 at 2.48 Å)", "Pt": "6 O at 2.00 Å [PtO₆ octahedron, angles 87 to 93°]", "O1": "1 Pt at 2.00 Å, 2 Hg at 2.45 Å and 3 K (2 at 2.63 and 1 at 2.87 Å)", "O2": "1 Pt at 2.00 Å, 2 Hg at 2.34 and 2.48 Å and 3 K (1 at 2.62, 1 at 2.63 and 1 at 2.90 Å)"}, "shortest_distances_of_other_pairs_Å": {"K–K": 3.34, "Hg–Hg": 3.38, "Hg–Pt": 3.42, "K–Hg": 3.49, "K–Pt": 3.55}, "lowest_mixture_of_other_formulas": [{"formula": "K3Pt2O6", "space_group": "R-3", "share_of_atoms": 0.458, "formation_energy_eV_per_atom": -1.151, "structure_is_by_analogy": true}, {"formula": "K2HgO2", "space_group": "I4/mmm", "share_of_atoms": 0.278, "formation_energy_eV_per_atom": -1.197, "structure_is_from": "the Materials Project"}, {"formula": "HgO", "space_group": "Pnma", "share_of_atoms": 0.222, "formation_energy_eV_per_atom": -0.403, "structure_is_from": "the Materials Project"}, {"formula": "KO2", "space_group": "P2_1/c", "share_of_atoms": 0.042, "formation_energy_eV_per_atom": -0.941, "structure_is_from": "the Materials Project"}], "energy_above_that_mixture_meV_per_atom": 45}, "notes_on_the_results": {"notes": ["Through its 6 O, Hg shares edges with 3 Hg and 3 Pt. Through its 6 O, Pt shares edges with 6 Hg. That count leaves out K.", "The magnetic order is undecided, since the lowest states are too close to rank with confidence.", "Its Fermi level lies about 0.3 eV below a gap of about 1.2 eV, with 1 hole between them for every 12 atoms."]}, "run_times": {"relaxation_and_ground_state": ["The learned potential PET-MAD, first guess at the structure, which DFT may not use (12 atoms): 8 s on 4 vCPUs (Intel Xeon).", "r²SCAN single point, 6 runs (12 atoms): from 16 s (5×5×5 k-mesh, light settings) to 29 s (60 k-points, spin-polarised) on 4 vCPUs (Intel Xeon), summing to 2.2 min.", "r²SCAN single point, 10 runs (spin-polarised): from 15 s (12 atoms, 144 k-points, light settings) to 74 s (24 atoms, 324 k-points) on 16 vCPUs (Intel Xeon), summing to 5.2 min.", "r²SCAN relaxation (12 atoms, 240 k-points, spin-polarised, 8 steps): 34 s on 16 vCPUs (Intel Xeon).", "r²SCAN single point with band energies, 3 runs (12 atoms, 648 k-points, spin-polarised): from 47 s (bands at 52 k-points) to 49 s (bands at 34 k-points) on 16 vCPUs (Intel Xeon), summing to 2.4 min.", "r²SCAN single point with density of states (12 atoms, 5×5×5 k-mesh, 10×10×10 k-mesh for the density of states, spin-polarised): 21 s on 16 vCPUs (Intel Xeon).", "r²SCAN+SOC single point with density of states (12 atoms, 5×5×5 k-mesh, 10×10×10 k-mesh for the density of states): 1.9 min on 16 vCPUs (Intel Xeon).", "Together these used 2.9 vCPU-hours."]}}